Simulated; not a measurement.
{"formula": "Sc6Mg2CN", "space_group": "Fm-3m", "property": "optical response and colour of a metal", "method": {"name": "r²SCAN", "program": "dft", "known_error": "In our tests on 21 metals, its reflectance near 633 nm missed the measured one by 4 percentage points in the median, but by 19 to 28 in copper, TiN and AuAl₂, and in an earlier test by 38 in VN."}, "notes": ["The spectrum is that of independent particles, without local fields or spin–orbit coupling. The free electrons' damping isn't calculated, but taken as 0.1 eV. The transitions between bands are smeared by 0.1 eV, and their lifetimes, which would smooth peaks and dips, are left out.", "A reflectance is a flat surface's at normal incidence, and the colour is that of its mirror reflection in daylight. They and ε are means over polarisations. The film is free-standing and has that mean ε, and the sunlight is AM1.5G. The sphere is far smaller than the wavelength, and a value for a range is a mean over photon energy. The dip is the lowest clear local minimum from 390 to 750 nm, and its place is only rough.", "These are the figures of the magnetic order that is given, and can change much with that order. The plasma energy and colour can be far off if the moments are false.", "The lowest plasmon is taken as the first energy at which ε₁ rises through zero with an ε₂ under 2, or under 5 if that zero is sharp. The strongest peak of energy loss can lie far higher. Over 8 eV ε₁ often grazes zero, so the plasmon can be many eV wide, and another zero could have counted. Its energy hasn't been tested against measurement."], "caution": "The crystal's structure or ground state is in some doubt; see the notes after the results.", "values": {"unscreened_plasma_energy_of_free_electrons_eV": 2.15, "lowest_plasmon_eV": 13.04, "interband_onset_eV": null, "reflectance_percent": {"450 nm": 43, "550 nm": 47, "633 nm": 45, "650 nm": 45}, "permittivity_at_633_nm": {"ε1": 6.7, "ε2": 16}, "dip_in_reflectance": {"wavelength_nm": 460, "reflectance_percent": 43}, "interband_ε2": {"0.5 eV": 19, "0.75 eV": 17, "1 eV": 14, "1.25 eV": 11, "1.5 eV": 15, "2 eV": 16, "3 eV": 16, "5 eV": 7.1}, "colour_CIELAB": {"L*": 74, "a*": -1, "b*": 2, "C*": 2}, "sunlight_absorbed_by_an_opaque_piece_percent": 55, "daylight_through_a_10_nm_film_percent": 28, "absorption_of_a_small_sphere_in_water_um2_per_um3": {"400 to 700 nm": 15, "700 to 1350 nm": 5.2}, "mean_interband_ε2_from_800_to_2500_nm": 15}, "structure": {"cell": {"a": 9.122}, "sites": [["Sc", "24e", 0.2509, 0, 0], ["Mg", "8c", 0.25, 0.25, 0.25], ["C", "4a", 0, 0, 0], ["N", "4b", 0.5, 0.5, 0.5]], "relaxed_in": "r²SCAN", "starting_structure": "a guess, made by putting other elements into another crystal's structure, and relaxing or resizing it with learned potentials"}, "ground_state": {"method": "r²SCAN", "program": "dft", "energy_above_hull_meV_per_atom": 0, "magnetic_order": "ferromagnetic"}, "notes_on_the_results": {"notes": ["The mean ε₁ first rises through zero at 0.45 eV, but with an ε₂ of 24 that is too damped to count as a plasmon. The lowest zero that is sharp, or has little loss, is the plasmon at 13.04 eV.", "Up to 8 eV, the mean ε₂ of the transitions between bands has local peaks of 19 at 1.7 eV, 16 at 2.9 eV and 8.2 at 5.4 eV. It is already over 1 at 0.3 eV, the lowest energy that is looked at, so no onset is given. A clear window, in which it stays under 1 just above the plasmon, is looked for only where the plasmon lies under 5 eV.", "Between 0.5 and 5 eV, a small sphere of it in water absorbs with its most prominent peak at 3.60 eV, where its cross-section for each volume is 59 μm² per μm³ and ε is −1.4 + 5.7i. The sphere's plasmon needs ε₁ near −3.5 and a small ε₂.", "The remaining notes are on the crystal's structure and ground state.", "DFT often gives a metal weak moments that the real one lacks, so this one's may not be real."]}, "run_times": {"this_property": ["r²SCAN single point with independent-particle optics (10 atoms, 8×8×8 k-mesh, 136 bands, k·p interpolation between the k-points, spin-polarised): 77 s on 4 vCPUs (AMD EPYC)."]}}